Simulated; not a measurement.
{"formula": "NbS2", "space_group": "P1", "property": "electric field gradients and quadrupole couplings", "method": {"name": "r²SCAN+rVV10", "program": "dft", "known_error": "In our tests on 74 crystals, none a known magnet or with a U, 83 quadrupole couplings lay typically 10% from the measured ones, but small ones can be far off, and in four salts with nearly degenerate d orbitals Fe's Mössbauer splittings were mostly 1.6 to 3 times too large."}, "notes": ["The gradients are for atoms at rest. Vzz is the tensor's principal value of largest size. A coupling is the size of eQVzz/h, for the isotope's tabulated quadrupole moment Q (Stone, IAEA, INDC(NDS)-0833, 2021). A site's number counts its element's sites in the structure's order.", "The remaining notes are on the crystal's structure and ground state.", "r²SCAN+rVV10 can give a metal moments that are too large, or that the real one lacks, and can choose the wrong order."], "caution": "The crystal's structure or ground state is in some doubt; see the notes after the results.", "values": {"sites": {"Nb1": {"Vzz_1e21_V_per_m2": -7.09, "asymmetry": 0.0, "isotope": "93Nb", "quadrupole_coupling_size_MHz": 54.8, "highest_NQR_line_MHz": 9.14}, "Nb2": {"Vzz_1e21_V_per_m2": -7.1, "asymmetry": 0.01, "Vzz_axis": "at 51° to its shortest bond (to S)", "isotope": "93Nb", "quadrupole_coupling_size_MHz": 54.9, "highest_NQR_line_MHz": 9.16}, "Nb3": {"Vzz_1e21_V_per_m2": -7.25, "asymmetry": 0.01, "Vzz_axis": "at 51° to its shortest bond (to S)", "isotope": "93Nb", "quadrupole_coupling_size_MHz": 56.1, "highest_NQR_line_MHz": 9.35}, "S1": {"Vzz_1e21_V_per_m2": -1.43, "asymmetry": 0.04, "isotope": "33S", "quadrupole_coupling_size_MHz": 2.41, "highest_NQR_line_MHz": 1.2}, "S2": {"Vzz_1e21_V_per_m2": -1.63, "asymmetry": 0.01, "isotope": "33S", "quadrupole_coupling_size_MHz": 2.74, "highest_NQR_line_MHz": 1.37}, "S3": {"Vzz_1e21_V_per_m2": -1.66, "asymmetry": 0.02, "isotope": "33S", "quadrupole_coupling_size_MHz": 2.78, "highest_NQR_line_MHz": 1.39}, "S4": {"Vzz_1e21_V_per_m2": -3.83, "asymmetry": 0.01, "isotope": "33S", "quadrupole_coupling_size_MHz": 6.42, "highest_NQR_line_MHz": 3.21}, "S5": {"Vzz_1e21_V_per_m2": -3.82, "asymmetry": 0.02, "isotope": "33S", "quadrupole_coupling_size_MHz": 6.4, "highest_NQR_line_MHz": 3.2}, "S6": {"Vzz_1e21_V_per_m2": -1.35, "asymmetry": 0.04, "isotope": "33S", "quadrupole_coupling_size_MHz": 2.27, "highest_NQR_line_MHz": 1.14}}}, "structure": {"cell": {"a": 3.362, "b": 3.36, "c": 18.369, "alpha": 84.68, "beta": 89.92, "gamma": 60.01}, "sites": [["Nb", "1a", 0, 0, 0], ["Nb", "1a", 0.2126, 0.5554, 0.6661], ["Nb", "1a", 0.446, 0.1077, 0.332], ["S", "1a", 0.519, -0.0554, 0.5823], ["S", "1a", 0.306, 0.3895, 0.9159], ["S", "1a", 0.9067, 0.1658, 0.7502], ["S", "1a", 1.0831, 0.8322, 0.2472], ["S", "1a", 1.1386, 0.7183, 0.417], ["S", "1a", 0.6937, 0.6108, 0.0839]], "relaxed_in": "r²SCAN+rVV10", "starting_structure": "a calculated one from the Materials Project"}, "ground_state": {"method": "r²SCAN+rVV10", "program": "dft", "energy_above_hull_meV_per_atom": 32, "magnetic_order": "antiferromagnetic"}, "notes_on_the_results": {"notes": ["By Löwdin's projections, Nb1's d orbitals hold 3.98 electrons, and dxy + dx²−y² − (dxz + dyz)/2 − dz² is −0.11, with z along the axis of Vzz; Nb2's d orbitals hold 3.98 electrons, and dxy + dx²−y² − (dxz + dyz)/2 − dz² is −0.11, with z along the axis of Vzz; Nb3's d orbitals hold 3.99 electrons, and dxy + dx²−y² − (dxz + dyz)/2 − dz² is 0.00, with z along the axis of Vzz. These counts move charge from anions to cations, so they compare only between sites with like neighbours, and to about 0.03 electron. A positive imbalance makes Vzz more positive, but uneven p orbitals, which aren't counted, often outweigh it.", "At S1, S2, S3, S4, S5 and S6, a coarser mesh of k-points may change the gradient by up to a quarter, or by 0.04 × 10²¹ V/m² where it is small.", "The gradients are those of the magnetic state, whose order, uneven filling of the orbitals or slight distortion can give a site a gradient or an asymmetry that the structure's symmetry forbids. Where it makes a site's atoms differ, the largest is given. Vzz runs from −7.25 to −6.68 at Nb3, from −3.83 to −3.34 at S4 and from −3.82 to −3.36 at S5. An NQR line leaves out the hyperfine field of that order, which would split it.", "The remaining notes are on the crystal's structure and ground state.", "The crystal's relaxation moved far from the starting structure.", "The crystal's structure is within 0.1 Å of space group R3m.", "The crystal lies 32 meV per atom above another structure of this formula, one from the Materials Project in space group P6_3/mmc."]}, "run_times": {"this_property": ["r²SCAN+rVV10 single point with electric field gradients, 2 runs (36 atoms, spin-polarised): 6.5 min (160 k-points) and 6.6 min (72 k-points) on 16 vCPUs (AMD EPYC).", "r²SCAN+rVV10 single point (36 atoms, 150 k-points, spin-polarised): 19 min on 16 vCPUs (AMD EPYC).", "Together these used 8.7 vCPU-hours."]}}